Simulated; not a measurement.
{"formula": "Sc6GeAs3S2", "space_group": "C2/m", "property": "orbital make-up of the electronic states", "method": {"name": "r²SCAN, with Löwdin's projections of the states", "program": "our DFT code", "known_error": "In our tests on 61 crystals, our DFT code and VASP agreed within 0.05 eV on a centre and 1 point on a share nine times in ten, but another choice of orbitals often changes a share by 10 to 60% of itself, and typically moves a centre by 0.1 eV, or by 0.3 for an early metal's d and 0.7 for a metal's p."}, "notes": ["Our DFT code projects the states on free atoms' orbitals, made orthogonal by Löwdin's method, and our own script averages over energy, so counts and shares are approximate.", "A shell's centre is the mean energy of the middle 80% of its filled states, over all its element's atoms, and its marks are the means around their 10% and 90% points. Its count includes its share of the bonds, so a formally empty shell has one too.", "Energies are from the Fermi level, and states are counted down to −17 eV. A shell may have gaps between its marks, so its centre is a mean and needn't be a level. Weight in a distant band can pull a mark far out, and the centre too.", "Densities of states are of both spins, and are converged to about 5%, except beside narrow peaks and in dips. Those at the Fermi level are averaged over about 0.1 eV, so beside a steep edge they take in its tail.", "The rest of the states lies in shells that aren't named, such as most elements' outer s, or in no orbital, as between the atoms. Most metals' empty p shells aren't projected on, so their neighbours' counts and shares take in part of that weight.", "The d shell of Sc is wide enough to take in part of the neighbours' states, so its weight in the filled states and at the Fermi level can be too high."], "values": {"filled_shells": {"Sc 3d": {"electrons_per_atom": 1.8, "centre_eV": -2.98, "lower_mark_eV": null, "upper_mark_eV": -0.8}, "Ge 4s": {"electrons_per_atom": 1.4, "centre_eV": -8.46, "lower_mark_eV": -8.8, "upper_mark_eV": -6.7}, "Ge 4p": {"electrons_per_atom": 3.4, "centre_eV": -1.9, "lower_mark_eV": -4.2, "upper_mark_eV": -0.8}, "As 4s": {"electrons_per_atom": 1.6, "centre_eV": -11.27, "lower_mark_eV": -11.8, "upper_mark_eV": -10.2}, "As 4p": {"electrons_per_atom": 4.1, "centre_eV": -3.11, "lower_mark_eV": -4.8, "upper_mark_eV": -1.9}, "S 3p": {"electrons_per_atom": 4.8, "centre_eV": -5.02, "lower_mark_eV": -6.0, "upper_mark_eV": -3.4}}, "states_at_the_fermi_level_per_eV_per_atom": 0.21, "mean_states_per_eV_per_atom_in_ranges_from_the_fermi_level": {"−1.5 to 0 eV": 0.25, "−0.3 to 0 eV": 0.19, "0 to 0.3 eV": 0.28, "0 to 1.5 eV": 0.57}, "shares_at_the_fermi_level_percent": {"Sc 3d": 77, "As 4p": 8, "Ge 4p": 7, "S 3p": 3, "the rest": 5}, "states_at_the_fermi_level_per_eV_per_atom_of_its_element": {"Sc 3d": 0.32, "Ge 4s": 0.001, "Ge 4p": 0.17, "As 4s": 0.001, "As 4p": 0.064, "S 3p": 0.036}}, "structure": {"cell": {"a": 16.628, "b": 3.819, "c": 7.655, "beta": 103.19}, "sites": [["Sc", "4i", 0.1657, 0, 0.0828], ["Sc", "4i", 0.1664, 0, 0.5849], ["Sc", "4i", 0.4989, 0, 0.751], ["Ge", "2a", 0, 0, 0], ["As", "2c", 0, 0, 0.5], ["As", "4i", 0.3322, 0, 0.1679], ["S", "4i", 0.3312, 0, 0.662]], "relaxed_in": "r²SCAN", "starting_structure": "a calculated one from the Alexandria database"}, "ground_state": {"method": "r²SCAN", "program": "our DFT code", "energy_above_hull_meV_per_atom": 13, "magnetic_order": "none"}, "notes_on_the_results": {"notes": ["Part of Sc 3d lies far down, among the s bands, which pull its lower mark down to −7.9 eV, so that isn't given as a value.", "Within 1.5 eV of the Fermi level the density of states, per eV and atom and averaged over about 0.1 eV, is highest (1.16) at the upper end of that range. Within 1.5 eV of the Fermi level it is lowest (0.17) at −0.55 eV."]}, "run_times": {"this_property": ["Our DFT code, r²SCAN single point with density of states (12 atoms, 500 k-points, 2,916-point k-mesh for the density of states): 96 s on 16 vCPUs (AMD EPYC)."]}}